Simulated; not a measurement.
{"formula": "RbAgThTe3", "space_group": "Cmcm", "property": "effective masses", "method": {"name": "r²SCAN+rVV10 without spin–orbit coupling or phonons, as the bare bands' conductivity masses, averaged over each edge's carriers at 300 K", "program": "The DFT code and BoltzTraP2 26.3.1", "known_error": "We have no test on the bands of thorium, whose masses depend strongly on the functional."}, "notes": ["A carrier's mass is the harmonic mean over directions.", "The distance to the next band is the least at one k-point, among the states within 0.1 eV of the edge.", "In reality an actinide's 5f bands are much changed by spin–orbit coupling and by correlation, which are left out, so the figures for any edge that is made of them are only a rough guide.", "Coordinates of k are in the reciprocal axes of the conventional cell.", "The remaining notes are on the crystal's structure and ground state.", "r²SCAN+rVV10 puts Cu's and Ag's filled d levels too high, so such a compound's gap is typically 0.6 to 1.1 eV too narrow, and can close.", "With spin–orbit coupling a gap in r²SCAN+rVV10 is usually too narrow, so it needn't be nearer the real one than the gap without."], "values": {"electron_mass_mₑ": 0.93, "electron_masses_by_direction_mₑ": {"along a": 0.47, "along b": 1.5, "along c": 2.3}, "electron_density_of_states_mass_mₑ": 1.0, "effective_density_of_conduction_states_at_300_K_per_cm3": 2.6e+19, "conduction_bottom_at": "zone-boundary point k = (0, 1, 0)", "distance_to_the_next_conduction_band_eV": 0.04, "hole_mass_mₑ": 0.66, "hole_masses_by_direction_mₑ": {"along a": 0.29, "along c": 1.2, "along b": 4.3}, "hole_density_of_states_mass_mₑ": 0.98, "effective_density_of_valence_states_at_300_K_per_cm3": 2.4e+19, "valence_top_at": "Γ", "distance_to_the_next_valence_band_eV": 0.16}, "structure": {"cell": {"a": 4.532, "b": 15.817, "c": 11.704}, "sites": [["Rb", "4c", 0, 0.2491, 0.25], ["Ag", "4c", 0, 0.5356, 0.25], ["Th", "4a", 0, 0, 0], ["Te", "4c", 0, 0.9283, 0.25], ["Te", "8f", 0, 0.367, 0.5509]], "relaxed_in": "r²SCAN+rVV10", "starting_structure": "a calculated one from the Open Quantum Materials Database"}, "ground_state": {"method": "r²SCAN+rVV10", "program": "dft", "energy_above_hull_meV_per_atom": 0, "magnetic_order": "none"}, "run_times": {"this_property": ["r²SCAN+rVV10 single point with band energies, 6 runs (12 atoms, 24 k-points): from 9 s (bands at 34 k-points) to 50 s (bands at 320 k-points) on 16 vCPUs, summing to 2.0 min.", "BoltzTraP2, band interpolation and Boltzmann transport (12 atoms, 6 bands, 596 irreducible k-points): 16 s on 4 vCPUs (AMD EPYC).", "Together these used 33 vCPU-minutes."]}}